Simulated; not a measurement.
{"material": "Fm-3m YP(100) on Fm-3m Cu(100)", "family": "joints between two conductors", "design": {"substrate": "Cu", "film": "YP", "fit": 1}, "method": "One abrupt interface between two stoichiometric slabs in vacuum, at 0 K, with the film strained to the substrate. Indices are on the axes of each space group's standard setting. Each crystal was relaxed beforehand in r²SCAN+rVV10 in VASP. The learned potential PET-MAD ranked its faces and endings, and with D3 chose the arrangement, and but for magnetic metals and some other magnets set the film's thinning and inner displacements and each slab's far face, which DFT holds as they are. r²SCAN+rVV10 in our DFT code (PAW, 480 eV, dipole correction) relaxed up to 6 Å on each side of the interface, and the same atoms of each slab alone, for up to three pairs of endings. The values are those of the pair with the highest work of separation less the cost of its two cuts, which is the potential's less what the bare slabs gain in DFT.", "check_against_measurements": {"summary": "The works were compared with published values for 30 pairs. The 6 pairs of solid elements, whose values rest on estimated surface energies, were 0.27 J/m² off (root mean square), but the 24 of a metal on a carbide, nitride or boride, mostly measured as liquid drops and then raised by 28% (the median by which the solid metals' calculated surface energies exceed their liquids' measured surface tensions), were 1.3 J/m² too high on average, and their differences hardly beat predicting none (1.15 against 1.26 J/m²). The work functions of 41 faces, nearly all of elements, were 0.31 eV off, and 0.11 eV too low on average. Works between other compounds, and the distance, are unchecked. About a fifth of the library was added after this comparison: most of its magnets, ordered alloys and semimetals, every crystal of over 24 atoms, and those with Pr, Nd or a noble gas.", "properties": {"work of separation": {"bar": "missed, with an error in a change of 1.18 J/m², against a bar of 0.45 and 1.44 for predicting no change", "least_change_taken_as_resolved": "1.45 J/m²"}, "contact potential": {"bar": "missed, with an error in a change of 0.41 eV, against a bar of 0.30 and 0.82 for predicting no change", "least_change_taken_as_resolved": "0.45 eV"}}}, "warnings": ["Nothing tests how far the two crystals would react in time, or whether this interface could be grown. Other faces, endings or oxygen contents can give very different values."], "caution": "Some of these results are doubtful; see the notes after them.", "substrate": {"formula": "Cu", "space_group": "Fm-3m", "lattice_lengths_A": [3.569, 3.569, 3.569], "face": "(100)", "cells_in_the_ending": 1, "outer_planes_before_relaxing": "Cu, Cu at 1.8 Å", "bare_work_function_eV": 4.63}, "film": {"formula": "YP", "space_group": "Fm-3m", "lattice_lengths_A": [5.67, 5.67, 5.67], "face": "(100)", "cells_in_the_ending": 1, "outer_planes_before_relaxing": "YP, YP at 2.8 Å", "on_the_relaxed_bare_face": "each element's outermost atom lies at a depth of 0.0 Å for P and 0.1 Å for Y", "note": "The lattice lengths are the unstrained crystal's, and the bare levels the strained film's.", "bare_work_function_eV": 4.02}, "fit": "2 cells of YP(100) on 5 of Cu(100), with [010] along [01-3], in 31.9 Å² and 55 atoms; the film is strained by −0.5% and −0.5% in the plane and +0.3% along its normal", "values": {"work_of_separation_J_per_m2": 1.99, "shortest_distance_across_A": 2.42, "contact_potential_eV": -0.6}, "standard_errors": {}, "definitions": {"work_of_separation_J_per_m2": "The energy to part the interface into two relaxed slabs, with the film still strained.", "shortest_distance_across_A": "The shortest distance between an atom of the substrate and one of the film.", "contact_potential_eV": "The film's work function less the substrate's, on the bare faces that join."}, "search": ["the learned potential PET-MAD, with D3's dispersion, relaxed 32 placings, and has a work of separation of 2.13 J/m² for this one", "YP ends, before relaxing and in one cell of its face, in YP, YP at 2.8 Å"], "other_endings": [], "bonding": "shortest distance across 2.42 Å (P–Cu, the film's atom first); contacts within 1.17 times their covalent radii and 0.7 Å of both atoms' shortest: P–Cu 12.6 per nm² at 2.42–2.43 Å, Y–Cu 15.7 per nm² at 2.70–2.99 Å", "structure": {"cell_A": [[2.524, 5.048, 0.0], [-5.048, 2.524, 0.0], [0.0, 0.0, 38.4]], "symbols": "Cu Cu Cu Cu Cu Cu Cu Cu Cu Cu Cu Cu Cu Cu Cu Cu Cu Cu Cu Cu Cu Cu Cu Cu Cu Cu Cu Cu Cu Cu Cu Cu Cu Cu Cu Y P Y P Y P Y P Y P Y P Y P Y P Y P Y P", "substrate_atoms": 35, "positions_from_the_learned_potential_A": [[-2.52, 2.52, 7.11], [-1.26, 3.78, 8.83], [-2.52, 2.52, 10.6], [-1.26, 3.79, 12.36], [-2.52, 2.51, 14.11], [-1.29, 3.85, 15.85], [-2.47, 2.55, 17.74], [-2.52, 5.05, 7.11], [-1.26, 6.31, 8.83], [-2.52, 5.05, 10.6], [-1.26, 6.31, 12.36], [-2.52, 5.06, 14.1], [-1.26, 6.31, 16.01], [-2.58, 5.02, 17.74], [-2.52, 7.57, 7.11], [-3.79, 3.78, 8.83], [-5.05, 2.52, 10.6], [-3.79, 3.79, 12.36], [-5.04, 2.52, 14.1], [-3.76, 3.73, 15.85], [-0.02, 0.06, 17.74], [0.0, 2.52, 7.11], [1.26, 3.78, 8.83], [0.0, 2.52, 10.6], [1.26, 3.79, 12.36], [0.0, 2.52, 14.12], [1.32, 3.81, 15.85], [-0.0, 2.52, 17.32], [0.0, 5.05, 7.11], [-1.26, 1.26, 8.83], [0.0, 5.05, 10.6], [-1.26, 1.26, 12.36], [-0.01, 5.05, 14.1], [-1.32, 1.23, 15.85], [0.03, 4.99, 17.74], [-1.26, 6.31, 31.17], [1.27, 5.05, 31.29], [1.27, 5.05, 28.44], [-1.26, 6.31, 28.41], [-1.26, 6.31, 25.59], [1.27, 5.05, 25.59], [1.27, 5.05, 22.75], [-1.26, 6.31, 22.79], [-1.26, 6.31, 20.06], [1.26, 5.05, 19.84], [0.01, 2.52, 31.17], [-2.52, 3.78, 31.29], [-2.52, 3.78, 28.44], [0.0, 2.52, 28.41], [0.01, 2.52, 25.59], [-2.52, 3.78, 25.59], [-2.52, 3.78, 22.75], [0.0, 2.52, 22.77], [0.0, 2.52, 20.02], [-2.52, 3.78, 19.84]], "relaxed_positions_A": [[-2.52, 2.52, 7.11], [-1.26, 3.78, 8.83], [-2.52, 2.52, 10.6], [-1.26, 3.79, 12.36], [-2.53, 2.51, 14.14], [-1.29, 3.85, 15.9], [-2.46, 2.55, 17.8], [-2.52, 5.05, 7.11], [-1.26, 6.31, 8.83], [-2.52, 5.05, 10.6], [-1.26, 6.31, 12.36], [-2.52, 5.06, 14.14], [-1.26, 6.31, 16.07], [-2.58, 5.02, 17.8], [-2.52, 7.57, 7.11], [-3.79, 3.78, 8.83], [-5.05, 2.52, 10.6], [-3.79, 3.79, 12.36], [-5.04, 2.52, 14.14], [-3.76, 3.73, 15.9], [-0.02, 0.06, 17.8], [0.0, 2.52, 7.11], [1.26, 3.78, 8.83], [0.0, 2.52, 10.6], [1.26, 3.79, 12.36], [0.0, 2.52, 14.15], [1.32, 3.81, 15.9], [-0.0, 2.52, 17.38], [0.0, 5.05, 7.11], [-1.26, 1.26, 8.83], [0.0, 5.05, 10.6], [-1.26, 1.26, 12.36], [-0.01, 5.05, 14.14], [-1.32, 1.24, 15.9], [0.03, 4.99, 17.8], [-1.26, 6.31, 31.24], [1.27, 5.05, 31.36], [1.26, 5.05, 28.51], [-1.26, 6.31, 28.49], [-1.26, 6.31, 25.67], [1.26, 5.05, 25.67], [1.26, 5.05, 22.84], [-1.26, 6.31, 22.86], [-1.26, 6.31, 20.15], [1.26, 5.05, 19.88], [0.0, 2.52, 31.24], [-2.52, 3.79, 31.36], [-2.52, 3.78, 28.51], [0.0, 2.52, 28.49], [0.0, 2.52, 25.67], [-2.52, 3.79, 25.67], [-2.52, 3.79, 22.84], [0.0, 2.52, 22.83], [0.0, 2.52, 20.08], [-2.52, 3.79, 19.88]], "largest_force_eV_per_A": 0.016}, "notes_on_the_results": {"warnings": ["YP has few states at its Fermi level, which its faces, strain or doping can therefore move, and it's calculated without spin–orbit coupling."]}, "run_times": ["structure search with the learned potential PET-MAD and D3 (55 atoms): 111 s on 16 vCPUs (AMD EPYC).", "r²SCAN+rVV10 relaxation of a slab in our DFT code, 3 runs (20 to 55 atoms): 23 to 191 s each on 16 vCPUs (AMD EPYC, Intel Xeon).", "r²SCAN+rVV10 single point of a slab in our DFT code, 3 runs (20 to 55 atoms): 37 to 207 s each on 16 vCPUs (AMD EPYC, Intel Xeon)."]}